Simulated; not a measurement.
{"formula": "LiCuF4", "space_group": "P2_1/c", "property": "effective masses", "method": {"name": "r²SCAN without spin–orbit coupling or phonons, as the bare bands' conductivity masses, averaged over each edge's carriers at 300 K", "program": "The DFT code and BoltzTraP2 26.3.1"}, "notes": ["A carrier's mass is the harmonic mean over directions.", "The distance to the next band is the least at one k-point, among the states within 0.1 eV of the edge.", "Coordinates of k are in the reciprocal axes of the conventional cell.", "The remaining notes are on the crystal's structure and ground state.", "In our tests on oxides and fluorides of Cu or Ag that is beyond divalent, the gap in r²SCAN was typically 45 to 65% narrower than HSE06's, which may itself be too wide."], "caution": "Some of these results are doubtful; see the notes after them.", "values": {"electron_mass_mₑ": 5.3, "electron_masses_by_direction_mₑ": {"at 6° from the normal to the ab plane": 2.9, "along b": 7.7, "at 6° from a": 11}, "electron_density_of_states_mass_mₑ": 15, "effective_density_of_conduction_states_at_300_K_per_cm3": 1.4e+21, "conduction_bottom_at": "near k = (0.14, 0, 0.41)", "distance_to_the_next_conduction_band_eV": 0.0, "hole_mass_mₑ": 5.0, "hole_masses_by_direction_mₑ": {"at 19° from a": 3.4, "at 19° from the normal to the ab plane": 5.7, "along b": 7.7}, "hole_density_of_states_mass_mₑ": 5.7, "effective_density_of_valence_states_at_300_K_per_cm3": 3.4e+20, "valence_top_at": "Γ", "distance_to_the_next_valence_band_eV": 0.35}, "structure": {"cell": {"a": 5.562, "b": 4.719, "c": 5.785, "beta": 119.79}, "sites": [["Li", "2a", 0, 0, 0], ["Cu", "2d", 0.5, 0, 0.5], ["F", "4e", 0.1835, 0.1906, 0.3619], ["F", "4e", 0.3458, 0.7085, 0.7063]], "relaxed_in": "r²SCAN", "starting_structure": "a calculated one from the Materials Project"}, "ground_state": {"method": "r²SCAN", "program": "dft", "energy_above_hull_meV_per_atom": 56, "magnetic_order": "none"}, "notes_on_the_results": {"notes": ["The gap of these bands, 1.07 eV, is well under HSE06's with spin–orbit coupling, 3.28, but HSE06 can overstate the gaps of such compounds, so either may be the nearer.", "The remaining notes are on the crystal's structure and ground state.", "The crystal lies 56 meV per atom above another structure of this formula, one from the Materials Project in space group P2_1/c too but with its atoms arranged differently."], "on_the_method": {"known_error": "We have no test on bands as narrow as its electrons' and holes', whose masses depend strongly on the functional, and whose real carriers often hop as small polarons."}}, "run_times": {"this_property": ["r²SCAN single point with band energies, 2 runs (12 atoms, 64 k-points): 6 s (bands at 1 k-point) and 8 s (bands at 112 k-points) on 4 vCPUs (Intel Xeon).", "r²SCAN single point with band energies, 4 runs (12 atoms, 64 k-points): from 4 s (bands at 299 k-points) to 12 s (bands at 320 k-points) on 16 vCPUs, summing to 28 s.", "BoltzTraP2, band interpolation and Boltzmann transport (12 atoms, 4 bands, 633 irreducible k-points): 10 s on 4 vCPUs (Intel Xeon).", "Together these used 9.1 vCPU-minutes."]}}